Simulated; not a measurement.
{"property": "segregation of a dopant, solute or vacancy to a planar fault", "host": "Al", "host_structure": "fcc", "fault": "intrinsic stacking fault on (1 1 1)", "guest": "Zn on a site of Al", "series": ["Guests on sites of Al at the intrinsic stacking fault on (1 1 1) in fcc Al"], "definition": "A segregation energy is that of the cell with the guest at a site, less that with it at the reference, 12.7 Å from the fault's middle. A negative one means that the fault binds the guest.", "method": "r²SCAN in VASP 6.6.1, with plane waves and PAW, in a fixed periodic cell of 132 sites, in which the faults lie 25 Å apart and the guest 9.8 Å from its images. The learned potential PET-MAD, which knows no charge, relaxed 15 starts, with the guest or its neighbours pushed off each site. r²SCAN relaxed every atom, from each ideal site, with no shake to break a start's symmetry. It took the PAW files Al and Zn, and our own optimiser moved the atoms. Any Bader charges are critic2's, on VASP's grid, and any moments are within the PAW spheres. The plane waves had a cutoff of 350 eV, with Gaussian smearing of 0.2 eV, and energies are taken to zero width. It was relaxed on 4×4×1 k-points, and its energy is on 10×10×3. Each final structure was run with and without spin, on the coarser mesh, and the lower state kept. PBEsol and RPBE repeated the main sites as single points on r²SCAN's structures, at 350 and 350 eV. The structures were scaled by 1.007 for PBEsol and 1.018 for RPBE, which brings the pure host to that functional's own volume. There is no spin–orbit coupling, and no vibration or temperature. Neighbours are listed out to 3.44 Å, or to 1.22 times the nearest one's distance if that is more. The clean fault's and the perfect crystal's values are from smaller cells, with their own meshes and cutoffs.", "known_errors": "No segregation energy has been checked directly. The changes that they imply in an intrinsic fault's energy missed their check against four measured alloys of Cu and Ag, with 5 to 10% of solute: all fell, as measured, but the median error was 75% (8 mJ/m²), and the three of Cu fell too far. Wider or longer cells, or denser k-meshes, moved the energies of ten substitutional solutes in nonmagnetic elemental metals by 0.005 eV (5%) on average, and at most by 0.02. Larger cells weren't tried in compounds. A search with three times the starts and no symmetry changed one of 13 cases drawn at random, none of them an interstitial, by over 0.01 eV. That was Ni in TiN, by 0.06, which can leave its site in several directions. A metal's expansion is an estimate, corrected by the finer mesh's stress and a guessed stiffness, and can differ by 0.05 Å from its relaxed structure's. Any checks and tests that are quoted were made in another program, our DFT code, on like cells. On six nonmagnetic solutes in metals, the two programs' segregation energies differed on average by 0.005 eV (6%) in r²SCAN, and 0.006 (9%) in PBEsol and RPBE.", "segregation_energy_on_the_site_nearest_the_fault's_middle_eV": {"r2SCAN": 0.007, "PBEsol": 0.008, "RPBE": 0.005}, "agreement": "Every method is within 0.01 of zero.", "lowest_site_near_the_fault": {"height_ang": -5.78, "segregation_energy_eV": {"r2SCAN": -0.005, "PBEsol": -0.01, "RPBE": -0.009}}, "sites": [{"height_ang": -1.17, "segregation_energy_eV": {"r2SCAN": 0.007, "PBEsol": 0.008, "RPBE": 0.005}, "r2SCAN": {"without_the_guest": {"stacking": "hexagonal", "neighbours_ang": "6 Al at 2.821, 3 Al at 2.832, 3 Al at 2.846"}, "neighbours_ang": "3 Al at 2.805, 6 Al at 2.814, 3 Al at 2.846", "move_off_the_site_ang": 0.02, "bader_charge_e": -0.5, "segregation_on_the_coarser_mesh_eV": 0.025}}, {"height_ang": -3.48, "segregation_energy_eV": {"r2SCAN": 0.025, "PBEsol": 0.016, "RPBE": 0.013}, "r2SCAN": {"without_the_guest": {"stacking": "cubic", "neighbours_ang": "3 Al at 2.816, 6 Al at 2.821, 3 Al at 2.832"}, "neighbours_ang": "3 Al at 2.782, 6 Al at 2.811, 3 Al at 2.850", "move_off_the_site_ang": 0.04, "bader_charge_e": -0.5, "segregation_on_the_coarser_mesh_eV": 0.035}}, {"height_ang": -5.78, "segregation_energy_eV": {"r2SCAN": -0.005, "PBEsol": -0.01, "RPBE": -0.009}, "r2SCAN": {"without_the_guest": {"stacking": "cubic", "neighbours_ang": "3 Al at 2.816, 9 Al at 2.821"}, "neighbours_ang": "12 Al at 2.812", "move_off_the_site_ang": 0.0, "bader_charge_e": -0.5, "segregation_on_the_coarser_mesh_eV": -0.011}}, {"height_ang": -10.39, "segregation_energy_eV": {"r2SCAN": -0.001}, "r2SCAN": {"without_the_guest": {"stacking": "cubic", "neighbours_ang": "12 Al at 2.822"}, "neighbours_ang": "9 Al at 2.812, 3 Al at 2.817", "move_off_the_site_ang": 0.0, "bader_charge_e": -0.5, "segregation_on_the_coarser_mesh_eV": -0.001}}, {"height_ang": -12.69, "role": "the reference", "stands_at_eV": 0.0, "r2SCAN": {"without_the_guest": {"stacking": "cubic", "neighbours_ang": "12 Al at 2.822"}, "neighbours_ang": "12 Al at 2.814", "move_off_the_site_ang": 0.0, "bader_charge_e": -0.5}}], "change_in_the_fault's_energy_for_each_percent_of_those_sites_mJ_per_m2": {"about": "It's an estimate for dilute guests spread at random, with no segregation. One part sums the energies on the 6 atomic planes of Al nearest the fault, and is uncertain by about 0.7, from the reference alone. The other is from the clean fault's energies in our DFT code under biaxial strains of ±2%, as each per cent changes the lattice by −0.022%, taken as alike along all axes.", "r2SCAN": 1.3, "its_parts": {"from_the_sites": 1.2, "from_the_lattice": 0.0}}, "relaxation_volume_at_the_reference_from_the_cell's_pressure_r2SCAN_ang3": -1.0, "clean_fault_r2SCAN": {"energy_mJ_per_m2": 161, "expansion_along_the_normal_ang": 0.05, "volume_for_each_site_ang3": 15.9}, "perfect_crystal_r2SCAN": {"space_group": "Fm-3m (225)", "unstrained_cell_to_which_the_indices_refer": {"a_ang": 3.989, "b_ang": 3.989, "c_ang": 3.989, "alpha": 90.0, "beta": 90.0, "gamma": 90.0}, "bulk_modulus_at_fixed_shape_and_sites_GPa": 93}, "structures_r2SCAN": {"about": "The atoms are those nearest the guest, in Å from it, with z along the fault's normal.", "cell_ang": [[8.462, -4.885, 0.0], [0.0, 9.771, 0.0], [0.0, 0.0, 25.387]], "at_a_height_of_-1.17_ang": ["Zn 0.000 0.000 0.000", "Al 1.407 0.812 -2.286", "Al 0.000 -1.625 -2.286", "Al -1.407 0.812 -2.286", "Al 1.408 2.436 0.023", "Al 2.814 0.001 0.023", "Al -1.406 -2.437 0.023", "Al 1.406 -2.437 0.023", "Al -2.814 0.001 0.023", "Al -1.408 2.436 0.023", "Al 1.405 0.811 2.338", "Al 0.000 -1.623 2.338", "Al -1.405 0.811 2.338", "Al -2.819 -1.628 -2.287", "Al 2.819 -1.628 -2.287", "Al 0.000 3.255 -2.287", "Al -2.817 -1.627 2.345", "Al 2.817 -1.627 2.345", "Al 0.000 3.253 2.345", "Al 0.000 0.000 4.652", "Al -1.410 -0.814 -4.587", "Al 0.000 1.629 -4.587", "Al 1.410 -0.814 -4.587", "Al 2.820 3.256 -2.287", "Al 4.229 0.814 -2.287", "Al -1.410 -4.070 -2.287", "Al 1.410 -4.070 -2.287", "Al -4.229 0.814 -2.287", "Al -2.820 3.256 -2.287", "Al -4.230 -2.442 0.024"], "at_the_reference": ["Zn 0.000 0.000 0.000", "Al 1.406 2.436 0.000", "Al 2.813 0.000 0.000", "Al -1.406 -2.436 0.000", "Al 1.406 -2.436 0.000", "Al -2.813 0.000 0.000", "Al -1.406 2.436 0.000", "Al 1.406 0.812 -2.299", "Al -1.406 -0.812 2.299", "Al 1.406 -0.812 2.299", "Al 0.000 -1.623 -2.299", "Al 0.000 1.623 2.299", "Al -1.406 0.812 -2.299", "Al 2.821 1.628 2.304", "Al -2.821 -1.628 -2.304", "Al 0.000 -3.257 2.304", "Al 2.821 -1.628 -2.304", "Al -2.821 1.628 2.304", "Al 0.000 3.257 -2.304", "Al -4.229 -0.814 2.303", "Al 2.820 3.256 -2.303", "Al -2.820 -3.256 2.303", "Al 4.229 0.814 -2.303", "Al -1.410 -4.070 -2.303", "Al 2.820 -3.256 2.303", "Al 1.410 -4.070 -2.303", "Al 4.229 -0.814 2.303", "Al -4.229 0.814 -2.303", "Al -1.410 4.070 2.303", "Al -2.820 3.256 -2.303"]}, "run_times": ["r²SCAN relaxation of the perfect crystal, in VASP (1 atoms): 258 s on 16 vCPUs (AMD EPYC).", "r²SCAN relaxation of a fault, with single points of it and of the perfect crystal, in VASP (11 atoms): 968 s on 32 vCPUs (AMD EPYC).", "a search of a guest's sites and forms on the learned potential PET-MAD (132 atoms): 55 s on 16 vCPUs (AMD EPYC).", "r²SCAN runs of the wide cell without a guest, in VASP, 2 runs (132 atoms): 2,503 to 4,060 s each on 32 vCPUs (AMD EPYC, Intel Xeon).", "r²SCAN relaxation and single point of a guest at one site, in VASP, 5 runs (132 atoms): 4,630 to 10,779 s each on 32 vCPUs (AMD EPYC).", "PBEsol search for the perfect crystal's volume, in VASP (1 atoms): 50 s on 16 vCPUs (AMD EPYC).", "PBEsol single points on r²SCAN's structures, in VASP, 4 runs (132 atoms): 1,250 to 4,974 s each on 32 vCPUs (AMD EPYC, Intel Xeon).", "RPBE search for the perfect crystal's volume, in VASP (1 atoms): 55 s on 16 vCPUs (AMD EPYC).", "RPBE single points on r²SCAN's structures, in VASP, 4 runs (132 atoms): 1,199 to 1,742 s each on 32 vCPUs (AMD EPYC)."]}